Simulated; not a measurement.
{"formula": "CuMg(SO4)2", "space_group": "P2_1/c", "property": "lattice thermal conductivity", "of": {"temperature_K": 300}, "method": {"name": "the phonons' Boltzmann equation with three-phonon, four-phonon and isotope scattering but none by spins, and wave-like tunnelling between branches, on forces from r²SCAN", "program": "The DFT code, phono3py 4.13 and FourPhonon 1.3, with our own scripts for the force constants", "known_error": "In our test of r²SCAN near 300 K on 44 crystals that are bonded in three dimensions, it lay typically 13% above single crystals' measured values and 50% above polycrystals', and one in ten was off by a factor of 2. None of those was a metal or a magnet, or held hydrogen."}, "notes": ["The crystal is taken as perfectly ordered, and any mixing of its elements on one kind of site, as in a solid solution, would usually lower the conductivity, and greatly if their masses differ widely.", "The conductivity is a mean over directions, for the perfect lattice as it is at 0 K, whether or not that survives to this temperature.", "The force constants were fitted to the forces in 70 randomly displaced supercells, with Born charges found by perturbation theory with PBEsol+U, on the crystal as relaxed in that, with a U of 7 eV on Cu.", "The forces are those of the antiferromagnetic state that was calculated, at 0 K. Heat that the spins carry is left out, and so is their scattering of phonons. That scattering would lower the lattice's part, above all where the spins are disordered. In our test at 300 K, MnF₂, MnO and MnTe, and NiO and Fe₂O₃ with a U, came out at 0.7 to 1.4 times their measured conductivities, but Cr₂O₃ at 3.4 times.", "The strongest bonds set the cubic forces' share, which says little of a loosely held atom.", "The carriers' medians are weighted by the heat that each mode carries, and that of the free path needn't be the product of the other two. These medians follow whichever modes still carry the heat, so more scattering can raise them.", "Branches are counted from the lowest at each wavevector.", "The phonons' mesh has 225 wavevectors, and a listed mode's share of the heat is that of all its equivalent wavevectors together. The modes nearest Γ also stand for the longer waves that the mesh misses, so their shares, and those of the lowest frequencies, depend on the mesh. The four-phonon rates are sampled at random, so the lifetime and share of a mode that is scattered mostly that way can be far off.", "Tunnelling between branches is in the conductivity, and is left out of the shares of the heat and of the medians.", "An element's sites are numbered in the order in which the structure lists them.", "The heat capacity and the diffusivity too are the vibrations' alone.", "Wavevectors q are in the reciprocal axes of the conventional cell.", "The remaining notes are on the crystal's structure and ground state.", "r²SCAN can choose the wrong magnetic order, or give one to a crystal that really has none."], "caution": "The crystal's structure or ground state is in some doubt; see the notes after the results.", "values": {"conductivity_W_per_m_K": 4.2, "conductivity_by_axis_W_per_m_K": {"a": 4.0, "b": 4.7, "c": 4.7}, "principal_conductivities_W_per_m_K": [3.1, 4.7, 4.8], "isotopically_pure_conductivity_W_per_m_K": 4.2, "conductivity_in_100_nm_grains_W_per_m_K": 3.1, "conductivity_by_axis_within_one_100_nm_grain_W_per_m_K": {"a": 2.9, "b": 3.5, "c": 3.6}, "frequency_below_which_heat_is_carried_in_100_nm_grains_cm-1": {"50%": 76, "90%": 221}, "percent_of_heat_by_the_lowest_three_branches_in_100_nm_grains": 55, "lattice_thermal_diffusivity_mm2_per_s": 1.8, "isochoric_heat_capacity_MJ_per_m3_K": 2.3, "heat_carriers": {"median_free_path_nm": 22, "median_speed_km_per_s": 2.8, "median_lifetime_ps": 8.0, "percent_of_heat_capacity_that_carries_half_the_heat": 0.9}, "frequency_below_which_heat_is_carried_cm-1": {"50%": 63, "90%": 192}, "percent_of_heat_by_frequency_cm-1": {"0 to 50": 32, "50 to 100": 40, "100 to 150": 13, "150 to 200": 7, "200 to 250": 4, "250 to 300": 2, "over 300": 3}, "percent_of_heat_by_branch": {"1": 25, "2": 24, "3": 18, "4": 5, "5": 2, "6": 3, "7 to 72": 23}, "modes_that_carry_the_most_heat": [{"branch": 3, "at": "q = (0, 1/5, 0)", "equivalent_wavevectors": 2, "frequency_cm-1": 56, "speed_km_per_s": 6.7, "lifetime_ps": 18, "percent_of_heat": 4.7}, {"branch": 2, "at": "q = (0, 1/5, 0)", "equivalent_wavevectors": 2, "frequency_cm-1": 30, "speed_km_per_s": 3.5, "lifetime_ps": 44, "percent_of_heat": 3.3}, {"branch": 1, "at": "q = (1/9, 0, −1/5)", "equivalent_wavevectors": 2, "frequency_cm-1": 30, "speed_km_per_s": 3.1, "lifetime_ps": 44, "percent_of_heat": 2.7}, {"branch": 3, "at": "q = (0, 0, 1/5)", "equivalent_wavevectors": 2, "frequency_cm-1": 56, "speed_km_per_s": 5.8, "lifetime_ps": 11, "percent_of_heat": 2.5}, {"branch": 2, "at": "q = (1/9, 1/5, −1/5)", "equivalent_wavevectors": 4, "frequency_cm-1": 46, "speed_km_per_s": 3.5, "lifetime_ps": 18, "percent_of_heat": 2.5}, {"branch": 2, "at": "q = (1/9, 0, 0)", "equivalent_wavevectors": 2, "frequency_cm-1": 34, "speed_km_per_s": 3.7, "lifetime_ps": 28, "percent_of_heat": 2.4}, {"branch": 3, "at": "q = (1/9, 0, 0)", "equivalent_wavevectors": 2, "frequency_cm-1": 42, "speed_km_per_s": 4.3, "lifetime_ps": 20, "percent_of_heat": 2.4}, {"branch": 3, "at": "q = (1/9, 0, −1/5)", "equivalent_wavevectors": 2, "frequency_cm-1": 63, "speed_km_per_s": 6.4, "lifetime_ps": 8.4, "percent_of_heat": 2.3}], "heat_capacity_weighted_anharmonic_linewidth_percent_of_frequency": 1.9, "cubic_forces_at_classical_thermal_displacements_percent_of_harmonic": 13, "four_phonon_percent_of_heat_carrying_phonons_scattering": 16, "tunnelling_percent_of_conductivity": 9}, "structure": {"cell": {"a": 4.889, "b": 8.413, "c": 7.909, "beta": 121.6}, "sites": [["Cu", "2a", 0, 0, 0], ["Mg", "2d", 0.5, 0, 0.5], ["S", "4e", 0.1845, 0.1826, 0.7261], ["O", "4e", 0.1268, 0.6389, 0.9448], ["O", "4e", 0.191, 0.1376, 0.2441], ["O", "4e", 0.2373, 0.1206, 0.9156], ["O", "4e", 0.4502, 0.1301, 0.7047]], "relaxed_in": "r²SCAN", "starting_structure": "a calculated one from the Open Quantum Materials Database"}, "ground_state": {"method": "r²SCAN", "program": "dft", "energy_above_hull_meV_per_atom": 0, "magnetic_order": "antiferromagnetic"}, "notes_on_the_results": {"notes": ["The direction of the lowest principal value lies 16° from the normal to b and c.", "The conductivity would be 20% higher without four-phonon scattering, and unchanged in the relaxation-time approximation.", "Our own correction for the longest sound waves, which phono3py's mesh samples poorly, gives 16% of the conductivity.", "The grains' walls are taken to scatter every phonon. The conductivity in grains includes 0.39 W/(m K) of tunnelling, which was calculated again with the walls' scattering added to the modes' widths. The values by axis within one grain include tunnelling.", "Tunnelling isn't calculated again for the mean values without four-phonon scattering and with one isotope of each element, but is held at 0.39 W/(m K).", "By the fitted force constants, the lowest optical mode at Γ is 78 cm⁻¹, moving the atoms mostly along a, with 57% of its kinetic energy on Cu and 34% on O (16% on O3 and 13% on O4); and the lowest mode of the waves that double the cell, at q = (1/2, 1/2, 1/2), is 61 cm⁻¹, with 44% of its kinetic energy on Cu, 40% on O (13% on O2 and 13% on O3) and 12% on S. A mode can be low because its atoms are heavy, so these shares needn't show which atom is held most loosely.", "A separate calculation of its harmonic spectrum, by frozen waves, found no imaginary mode at its own wavevectors.", "The remaining notes are on the crystal's structure and ground state.", "Without a U, the gap in r²SCAN of a compound with moments on an open d shell can be several times too narrow."]}, "run_times": {"this_property": ["Drawing of randomly displaced supercells: 2 s on 4 vCPUs (AMD EPYC).", "r²SCAN single point, 74 runs (spin-polarised): from 15 s (72 atoms, 2×2×2 k-mesh) to 64 s (120 atoms, 12 k-points) on 16 vCPUs (AMD EPYC), summing to 39 min.", "PBEsol+U single point, 4 runs (24 atoms, spin-polarised): from 15 s (24 k-points, light settings) to 20 s (36 k-points) on 4 vCPUs (AMD EPYC), summing to 68 s.", "PBEsol+U single point (24 atoms, 144 k-points, spin-polarised): 24 s on 16 vCPUs (AMD EPYC).", "PBEsol+U search for the lowest filling of the orbitals, 2 runs (24 atoms, 12 k-points, spin-polarised, light settings): 10 to 14 s each on 4 vCPUs (AMD EPYC).", "PBEsol+U relaxation (24 atoms, 36 k-points, spin-polarised, 6 steps): 20 s on 16 vCPUs (AMD EPYC).", "PBEsol+U single point with band energies, 2 runs (24 atoms, 144 k-points, spin-polarised): 27 s (bands at 30 k-points) and 40 s (bands at 102 k-points) on 16 vCPUs (AMD EPYC).", "PBEsol+U DFPT permittivity and Born charges with their ground state (24 atoms, 60 k-points, further k-points of its own for the field's response, spin-polarised): 65 s on 16 vCPUs (AMD EPYC).", "phono3py and FourPhonon, phonon Boltzmann transport with three-phonon scattering and randomly sampled four-phonon processes, after a fit of force constants to given forces (24 atoms, 225 three-phonon q-points): 6.1 min on 16 vCPUs (Intel Xeon).", "Together these used 13 vCPU-hours."]}}